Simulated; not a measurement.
{"formula": "BaAu2SiTe4", "space_group": "I-42m", "property": "band gap", "method": {"name": "HSE06, without phonons or spin–orbit coupling, but for the values that name the coupling", "program": "dft", "known_error": "In our tests HSE06 closed several narrow gaps, of up to 0.3 eV, and an optical one of 0.75 eV. A zero can also be false where the real crystal has a lower symmetry."}, "notes": ["The calculation keeps the crystal's symmetry, so it could miss a gap that needs orbitals or charges to order, or atoms to pair."], "values": {"band_gap_eV": 0.0, "band_gap_with_spin_orbit_eV": 0.0}, "structure": {"cell": {"a": 7.493, "c": 8.805}, "sites": [["Ba", "2a", 0, 0, 0], ["Au", "4d", 0, 0.5, 0.25], ["Si", "2b", 0, 0, 0.5], ["Te", "8i", 0.1957, 0.1957, 0.3383]], "relaxed_in": "r²SCAN+rVV10", "starting_structure": "a calculated one from the Alexandria database"}, "ground_state": {"method": "r²SCAN+rVV10", "program": "dft", "energy_above_hull_meV_per_atom": 115, "band_gap_eV": 0.0, "band_gap_with_spin_orbit_eV": 0.0, "magnetic_order": "none"}, "notes_on_the_results": {"notes": ["When HSE06 is made self-consistent with spin–orbit coupling, there is still no gap.", "The remaining notes are on the crystal's structure and ground state.", "Another structure of this formula, one from OQMD in space group I222, lies 76 meV per atom below the crystal."]}, "run_times": {"this_property": ["HSE06 single point with band energies (8 atoms, 75 k-points, bands at 3 k-points): 36 s on 16 vCPUs (Intel Xeon).", "r²SCAN+SOC single point with band energies (8 atoms, 5×5×5 k-mesh, with a search for the band edges over many further k-points): 8 s on 16 vCPUs (AMD EPYC).", "HSE06+SOC single point with band energies (8 atoms, 75 k-points, bands at 2 k-points): 3.0 min on 32 vCPUs (Intel Xeon).", "r²SCAN single point, 2 runs (8 atoms): 17 s (45 k-points) and 26 s (7×7×7 k-mesh) on 4 vCPUs (Intel Xeon).", "r²SCAN single point with band energies (8 atoms, 192 k-points, bands at 106 k-points): 20 s on 16 vCPUs (Intel Xeon).", "Together these used 2.0 vCPU-hours."]}}